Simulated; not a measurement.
{"formula": "SrPa2Se6", "space_group": "P-31m", "property": "Bader charges", "method": {"name": "r²SCAN+rVV10, with Bader's analysis of the density", "program": "our DFT code", "known_error": "In our tests on over 100 crystals, our DFT code's and VASP's mean charges of an element differed by 0.01 e in the median, and by about 0.3 e at most, in perchlorates, where our DFT code's match a calculation with all the electrons."}, "notes": ["A Bader charge is not an oxidation state: in a salt it's usually smaller, and in an alloy it also counts how the atoms share the space.", "Our own script averages the atoms' charges, and gives any maximum of the density on a bond between two like atoms of a non-metal or metalloid to those atoms.", "The values leave out spin–orbit coupling.", "The remaining notes are on the crystal's structure and ground state.", "Few compounds of Pa have been made, so a missing competing phase is likelier than usual.", "The gap in r²SCAN+rVV10 is typically 20 to 30% too narrow, by our tests.", "With spin–orbit coupling a gap in r²SCAN+rVV10 is usually too narrow, so it needn't be nearer the real one than the gap without."], "values": {"mean_charges_e": {"Sr": 1.57, "Pa": 2.19, "Se": -0.99}, "mean_basin_volumes_Å3": {"Sr": 20.9, "Pa": 20.0, "Se": 37.8}}, "structure": {"cell": {"a": 7.214, "c": 6.399}, "sites": [["Sr", "1a", 0, 0, 0], ["Pa", "2d", "1/3", "2/3", 0.5], ["Se", "6k", 0.3681, 0, 0.258]], "relaxed_in": "r²SCAN+rVV10", "starting_structure": "a calculated one from the Alexandria database"}, "ground_state": {"method": "r²SCAN+rVV10", "program": "our DFT code", "energy_above_hull_meV_per_atom": 25, "magnetic_order": "none"}, "run_times": {"this_property": ["Our DFT code, r²SCAN+rVV10 single point with Bader charges (9 atoms, 150 k-points): 68 s on 4 vCPUs (Intel Xeon)."]}}